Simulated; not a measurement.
{"formula": "Rh4Ir5Pt", "space_group": "C2/m", "property": "optical response and colour of a metal", "method": {"name": "r²SCAN", "program": "dft", "known_error": "In our tests on 21 metals, its reflectance near 633 nm missed the measured one by 4 percentage points in the median, but by 19 to 28 in copper, TiN and AuAl₂, and in an earlier test by 38 in VN."}, "notes": ["The spectrum is that of independent particles, without local fields or spin–orbit coupling. The free electrons' damping isn't calculated, but taken as 0.1 eV. The transitions between bands are smeared by 0.1 eV, and their lifetimes, which would smooth peaks and dips, are left out.", "A reflectance is a flat surface's at normal incidence, and the colour is that of its mirror reflection in daylight. They and ε are means over polarisations. The film is free-standing and has that mean ε, and the sunlight is AM1.5G. The sphere is far smaller than the wavelength, and a value for a range is a mean over photon energy.", "The lowest plasmon is taken as the first energy at which ε₁ rises through zero with an ε₂ under 2, or under 5 if that zero is sharp."], "structure": {"cell": {"a": 14.096, "b": 2.711, "c": 7.679, "beta": 105.85}, "sites": [["Rh", "4i", 0.2013, 0, 0.6014], ["Rh", "4i", 0.3994, 0, 0.1951], ["Ir", "2a", 0, 0, 0], ["Ir", "4i", 0.1997, 0, 0.0994], ["Ir", "4i", 0.3982, 0, 0.7031], ["Pt", "2c", 0, 0, 0.5]], "relaxed_in": "r²SCAN", "starting_structure": "a calculated one from the Alexandria database"}, "values": {"unscreened_plasma_energy_of_free_electrons_eV": 7.72, "least_unscreened_plasma_energy_over_polarisations_eV": 7.03, "polarisation_of_plasmon_and_onset": "in the direction in which the crystal conducts best", "lowest_plasmon_eV": null, "interband_onset_eV": null, "reflectance_percent": {"450 nm": 76, "550 nm": 78, "633 nm": 78, "650 nm": 79}, "permittivity_at_633_nm": {"ε1": -30, "ε2": 35}, "interband_ε2": {"0.5 eV": 221, "0.75 eV": 93, "1 eV": 58, "1.25 eV": 48, "1.5 eV": 42, "2 eV": 34, "3 eV": 16, "5 eV": 4.4}, "plasmonic_quality_−ε1/ε2_at_633_nm": 0.85, "colour_CIELAB": {"L*": 91, "a*": -1, "b*": 1, "C*": 1}, "sunlight_absorbed_by_an_opaque_piece_percent": 18, "daylight_through_a_10_nm_film_percent": 9, "width_of_hyperbolic_range_eV": 0.0, "absorption_of_a_small_sphere_in_water_um2_per_um3": {"400 to 700 nm": 6.8, "700 to 1350 nm": 1.6}, "mean_interband_ε2_from_800_to_2500_nm": 77}, "ground_state": {"method": "r²SCAN", "program": "dft", "energy_above_hull_meV_per_atom": 18, "magnetic_order": "none"}, "notes_on_the_results": {"notes": ["The free electrons' plasma energy is 7.72 eV (8.4 along b, 7.7 at 3° from c and 7.0 nearly perpendicular to the bc plane). The plasmon is given for light polarised in the direction in which the crystal conducts best. That polarisation's ε₁ first rises through zero at 8.53 eV, but with an ε₂ of 2.8 that is too damped to count as a plasmon. With such a loss a zero counts only if its width is under a fifth of its energy, and this one's width is 6.04 eV. That polarisation has no plasmon up to 24 eV.", "For light polarised in the direction in which the crystal conducts best, the ε₂ of the transitions between bands is already over 1 at 0.3 eV, the lowest energy that is looked at, so no onset is given.", "The absorption of a small sphere of it in water has no strong, clear peak between 0.5 and 5 eV, but rises to 65 μm² per μm³ by 5 eV. The sphere's plasmon needs ε₁ near −3.5 and a small ε₂."]}, "run_times": {"this_property": ["r²SCAN single point with independent-particle optics (10 atoms, 480 k-points, 184 bands, k·p interpolation between the k-points): 1.7 min on 16 vCPUs (AMD EPYC)."]}}